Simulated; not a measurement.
{"formula": "HfAu4Ga", "space_group": "Cmmm", "property": "plasma frequency and Fermi velocity", "method": {"name": "r²SCAN", "program": "The DFT code and BoltzTraP2 26.3.1", "known_error": "In our tests on 28 metals, its plasma frequencies missed the measured ones by 13% in the median and were mostly too high, most of all in the magnets Fe and FeSn, at 1.7 and 2.6 times the measured."}, "notes": ["BoltzTraP2 interpolated the bands from 808 irreducible k-points. The sums over the Fermi surface are at 300 K, without spin–orbit coupling. The plasma frequency is Drude's, unscreened. All electrons are taken to have one mean free path λ, which isn't calculated. Correlations that make electrons heavier are left out."], "structure": {"cell": {"a": 4.935, "b": 8.7, "c": 4.932}, "sites": [["Hf", "2a", 0, 0, 0], ["Au", "4i", 0, 0.3348, 0], ["Au", "4j", 0, 0.1634, 0.5], ["Ga", "2c", 0.5, 0, 0.5]], "relaxed_in": "r²SCAN", "starting_structure": "a calculated one from the Alexandria database"}, "values": {"plasma_frequency_eV": 4.58, "rms_fermi_velocity_1e5_m_per_s": 8.02, "resistivity_times_mean_free_path_1e-16_ohm_m2": 20.7, "lowest_plasma_frequency_eV": 3.42, "highest_plasma_frequency_eV": 5.14, "resistivity_times_mean_free_path_along_best_axis_1e-16_ohm_m2": 15.9, "resistivity_times_mean_free_path_along_worst_axis_1e-16_ohm_m2": 37.8}, "ground_state": {"method": "r²SCAN", "program": "dft", "energy_above_hull_meV_per_atom": 40, "magnetic_order": "none"}, "notes_on_the_results": {"notes": ["The plasma frequency is 5.14 eV along a, 4.97 along c and 3.42 along b, with a root mean square of 4.58. On their own k-mesh, these sums have 0.22 states per eV and atom at the Fermi level.", "The resistivity times λ is 15.9 × 10⁻¹⁶ Ω m² along a, 18.0 along c and 37.8 along b, with a harmonic mean of 20.7.", "The remaining notes are on the crystal's structure and ground state.", "The crystal's relaxation began in space group C2/m with 6 atoms in the primitive cell, and ended within 0.03 Å of the higher symmetry of space group Cmmm."]}, "run_times": {"this_property": ["r²SCAN single point with band energies (6 atoms, 448 k-points, bands at 120 k-points): 19 s on 4 vCPUs (AMD EPYC).", "r²SCAN single point with band energies, 4 runs (6 atoms, 448 k-points): from 8 s (bands at 323 k-points) to 14 s (bands at 320 k-points) on 16 vCPUs (AMD EPYC), summing to 45 s.", "BoltzTraP2, band interpolation and Boltzmann transport, 3 runs (6 atoms, 4 bands): from 10 s (120 irreducible k-points) to 12 s (808 irreducible k-points) on 4 vCPUs (AMD EPYC), summing to 32 s.", "Together these used 15 vCPU-minutes."]}}